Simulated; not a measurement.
{"property": "formation energy and charge levels of a defect in a 2D semiconductor or insulator", "host": "monolayer MoSe₂ (2H)", "formula": "MoSe2", "defect": "Fe on a site of Mo", "symbol": "Fe_Mo", "series": ["Atoms on a site of Mo, in monolayer MoSe₂, with what is put in changing", "Monolayers with Fe on the site of a cation, with the host changing"], "method": "Plane-wave PAW DFT in our DFT code, on a free-standing monolayer that repeats only in its plane, with no symmetry and no vibrations. r²SCAN+rVV10 made 78 rough relaxations in a cell of 48 sites at one k-point, from different sites, remade bonds, random moves and net spins, and from the lowest neutral shapes among 120 relaxations in the learned potential PET-MAD and in another. r²SCAN+rVV10 relaxed the lowest few at each charge in the main cell of 108 sites at Γ, and HSE06, which has no dispersion here, relaxed the lowest few of those, and each charge's shape at the next. r²SCAN+rVV10 also tried HSE06's lowest. rev-vdW-DF2 relaxed only r²SCAN+rVV10's lowest, or failing that HSE06's. Each of these three functionals has its own lattice, which is held. Forces were brought under 0.025 eV/Å. The charges from −2 to +2 were tried. The screened hybrid is a single point on HSE06's structure. It is r²SCAN with a share of exact exchange that follows the sheet's calculated screening, from 6% at short range to 100% at long range. Spin–orbit coupling is only in the values that name it, which are single points with any moment along the normal. Each listed charge's lowest state in the main cell was tested by our DFT code's search for lower electronic states. A charged cell is corrected to a lone defect by our own form of the dielectric-slab correction (after Komsa and others, Phys. Rev. X 4, 031044), with r²SCAN+rVV10's static polarisabilities and the far atoms' potentials.", "lab_check_and_known_error": "This kind missed its lab check for levels, sites and ionisation energies, and passed it for the type of doping. The levels were measured by tunnelling in Mo and W dichalcogenides on substrates, while these sheets are free, and are themselves uncertain by 0.1 to 0.35 eV. With spin–orbit shifts added, HSE06's one-electron levels missed 21 measured depths by 0.30 eV on average (14% of the gap, against a mark of 10%), mostly by being shallower, and ordered 87% of clearly different pairs rightly. Its charge transition levels missed 12 by 0.29 eV (15%), the screened hybrid's by 0.27 (14%), and both ordered only 55% rightly. HSE06 had the measured type of doping in 24 of 26 cases, and the site, shape or spin in 10 of 14, some of them measured on thicker crystals, and two hosts' ionisation energies missed by 3% on average. Before doubtful measurements were set aside those were 25 of 29, 10 of 15 and, for three hosts, 6%. No formation energy was checked against a measurement. In r²SCAN+rVV10, and mostly in Mo and W dichalcogenides, a cell about twice as large moved formation energies and levels by 0.02 eV on average (under 1% of the mean energy or gap), though a shallow carrier's can move by 0.2. In that functional VASP repeated 49 formation energies to 0.02 eV on average (0.7% of their mean size), and 99 levels to under 0.01 eV (0.3% of the gap). In 59 cases from across this kind, a search with three times the starts found an HSE06 state that was over 0.1 eV lower (4% of a typical gap) at 10 of 195 charges, by up to 0.85 eV, though at none in a Mo or W dichalcogenide.", "definitions": "A defect counts as named while its guests stay near their sites and no other atom leaves its own by most of a bond. Other defects of the same atoms, such as swaps, weren't searched in full. Charge transition levels are thermodynamic, between the lowest shapes and spins found at each charge, and include the weakly screened energy of charging a sheet in vacuum. Of the band gaps, only the screened hybrid's and G₀W₀'s have that energy too, so a level just beyond another method's edge (a negative depth) can be inside a free sheet's gap. The screened hybrid's depths can be a few tenths of an eV too large, as its gap is mostly wider than G₀W₀'s and lacks spin–orbit coupling. A substrate or a dielectric would narrow the gap, and make donors and acceptors shallower. A carrier spreads over the cell if its mean weight on the outer half of the atoms is over 60% of that on all. A charge that is only such a carrier isn't counted, and a method that doesn't hold a charge has no value for its levels. A defect that is positive at mid-gap acts as a donor, and one that is negative as an acceptor, while a neutral one may still be a deep trap. There two charges are given where a level lies within 0.1 eV, and a neutral defect's spread carrier counts as given up. The screening length is 2π times the in-plane polarisability. One-electron levels are Kohn–Sham eigenvalues above that method's valence band, aligned by the far atoms with no charge correction. They're among the ten bands on either side of the last filled one, less those that spread over the cell. Without spin or spin–orbit coupling each holds two electrons. HSE06's solid reservoirs have r²SCAN+rVV10's cells, which are scaled to its own minimum unless they hold layers, chains or molecules. In a limit that is rich in one of the host's elements, the monolayer sets the other's, and no further compound is considered. A method in which the monolayer is unstable against its elements has no such limits. Heights count from the bent sheet, and nearest atoms are in Å from the defect's middle, with z along the normal. Moments are Hirshfeld's. A small v is a vacancy.", "notes": ["The functionals differ over magnetic metals, and HSE06 suits them least, so formation energies from metallic Fe are less sure, though the levels don't rest on that. In HSE06, r²SCAN+rVV10 and rev-vdW-DF2 that metal has 2.9, 2.6 and 2.1 μB, and a cohesion of 3.3, 4.9 and 5.0 eV an atom.", "Fe_Mo(+2) has opposed moments in HSE06, which favours them, so it may be a broken-symmetry stand-in for the true spin state. Its largest moment is 2.7 μB there, and 1.5 in r²SCAN+rVV10.", "Fe_Mo(+2) ended with other moments in rev-vdW-DF2 than it started with.", "Fe_Mo(+1) has opposed moments in HSE06, which favours them, so it may be a broken-symmetry stand-in for the true spin state. Its largest moment is 3.1 μB there, and 1.5 in r²SCAN+rVV10.", "Fe_Mo(+1) ended with other moments in rev-vdW-DF2 than it started with.", "Fe_Mo(0) has opposed moments in HSE06, which favours them, so it may be a broken-symmetry stand-in for the true spin state. Its largest moment is 3.5 μB there, and 1.8 in r²SCAN+rVV10.", "Fe_Mo(0) has its Fe 0.13 Å from the site in r²SCAN+rVV10, from which rev-vdW-DF2 starts, against HSE06's 0.00.", "Fe_Mo(-1) has opposed moments in HSE06, which favours them, so it may be a broken-symmetry stand-in for the true spin state. Its largest moment is 3.5 μB there, and 2.1 in r²SCAN+rVV10.", "Fe_Mo(-2) has opposed moments in HSE06, which favours them, so it may be a broken-symmetry stand-in for the true spin state. Its largest moment is 3.6 μB there, and 2.9 in r²SCAN+rVV10.", "In the screened hybrid the charge -2 is stable over less than 0.15 eV, which is within the method's error."], "host_values": {"lattice_constants_Å": {"HSE06": [3.281], "r²SCAN+rVV10": [3.304], "rev-vdW-DF2": [3.304]}, "bonds_in_HSE06_Å": {"Mo–Se": [2.51]}, "band_gap_eV": {"HSE06": 1.98, "screened hybrid": 2.44, "r²SCAN+rVV10": 1.57, "rev-vdW-DF2": 1.49, "r²SCAN+rVV10 with spin–orbit coupling": 1.46, "G₀W₀ from r²SCAN, on HSE06's structure": 2.18}, "valence_band_from_the_vacuum_eV": {"HSE06": -5.72, "screened hybrid": -5.99, "r²SCAN+rVV10": -5.58, "rev-vdW-DF2": -5.53, "r²SCAN+rVV10 with spin–orbit coupling": -5.48}, "static_screening_length_in_r²SCAN+rVV10_Å": 49.5, "carriers_trapped_by_the_perfect_sheet": {"about": "In the same cells and methods, the sheet with no defect was searched for a pair of holes or of electrons that traps itself, from joined atoms and broken bonds, and in HSE06 for a single carrier, from a few distortions. A positive depth means that they are lower trapped than in the band, and a negative one that the state is metastable. No barrier to trapping was calculated, and none of this was checked against a measurement.", "states": [{"carriers": "an electron", "structure_in_HSE06": "No bond is made or broken. The largest moment is 0.53 μB, on Mo.", "transition": "(0/-1)", "below_the_conduction_band_eV": {"HSE06": -0.29, "screened hybrid": -0.07}}]}, "formation_energy_eV_per_formula_unit": {"HSE06": -2.31, "r²SCAN+rVV10": -2.05, "rev-vdW-DF2": -1.85}}, "formation_energy_when_neutral_eV": {"from bcc Fe and bcc Mo": {"HSE06": 3.09, "r²SCAN+rVV10": 2.93, "rev-vdW-DF2": 2.42}, "on the two limits": "They are lower bounds, since a guest's own compounds with the host's elements may form first, which can raise them by several eV.", "Mo-rich, with Fe from bcc Fe": {"HSE06": 3.09, "r²SCAN+rVV10": 2.93, "rev-vdW-DF2": 2.42}, "Se-rich, with Fe from bcc Fe": {"HSE06": 0.78, "r²SCAN+rVV10": 0.89, "rev-vdW-DF2": 0.57}}, "charge_with_the_Fermi_level_at_mid_gap": {"HSE06": "0", "screened hybrid": "0", "r²SCAN+rVV10": "0", "rev-vdW-DF2": "0"}, "charges_stable_within_the_gap": {"HSE06": [1, 0, -1], "screened hybrid": [1, 0, -1, -2]}, "charge_transition_levels": [{"transition": "(+2/+1)", "from_the_vacuum_eV": {"HSE06": -6.23, "screened hybrid": -6.07, "r²SCAN+rVV10": -6.11, "rev-vdW-DF2": -6.01, "r²SCAN+rVV10 with spin–orbit coupling": -6.1}, "above_the_valence_band_eV": {"HSE06": -0.51, "screened hybrid": -0.08, "r²SCAN+rVV10": -0.53, "rev-vdW-DF2": -0.48, "r²SCAN+rVV10 with spin–orbit coupling": -0.62}, "below_the_conduction_band_eV": {"HSE06": 2.48, "screened hybrid": 2.52, "r²SCAN+rVV10": 2.1, "rev-vdW-DF2": 1.97, "r²SCAN+rVV10 with spin–orbit coupling": 2.08}}, {"transition": "(+1/0)", "from_the_vacuum_eV": {"HSE06": -5.52, "screened hybrid": -5.35, "r²SCAN+rVV10": -5.31, "rev-vdW-DF2": -5.2, "r²SCAN+rVV10 with spin–orbit coupling": -5.3}, "above_the_valence_band_eV": {"HSE06": 0.21, "screened hybrid": 0.64, "r²SCAN+rVV10": 0.27, "rev-vdW-DF2": 0.34, "r²SCAN+rVV10 with spin–orbit coupling": 0.18}, "below_the_conduction_band_eV": {"HSE06": 1.77, "screened hybrid": 1.8, "r²SCAN+rVV10": 1.3, "rev-vdW-DF2": 1.16, "r²SCAN+rVV10 with spin–orbit coupling": 1.28}}, {"transition": "(0/-1)", "from_the_vacuum_eV": {"HSE06": -4.47, "screened hybrid": -4.46, "r²SCAN+rVV10": -4.45, "rev-vdW-DF2": -4.32, "r²SCAN+rVV10 with spin–orbit coupling": -4.45}, "above_the_valence_band_eV": {"HSE06": 1.25, "screened hybrid": 1.52, "r²SCAN+rVV10": 1.13, "rev-vdW-DF2": 1.22, "r²SCAN+rVV10 with spin–orbit coupling": 1.04}, "below_the_conduction_band_eV": {"HSE06": 0.73, "screened hybrid": 0.91, "r²SCAN+rVV10": 0.44, "rev-vdW-DF2": 0.28, "r²SCAN+rVV10 with spin–orbit coupling": 0.43}}, {"transition": "(-1/-2)", "from_the_vacuum_eV": {"HSE06": -3.66, "screened hybrid": -3.65, "r²SCAN+rVV10": -3.56, "rev-vdW-DF2": -3.32, "r²SCAN+rVV10 with spin–orbit coupling": -3.56}, "above_the_valence_band_eV": {"HSE06": 2.07, "screened hybrid": 2.34, "r²SCAN+rVV10": 2.02, "rev-vdW-DF2": 2.22, "r²SCAN+rVV10 with spin–orbit coupling": 1.92}, "below_the_conduction_band_eV": {"HSE06": -0.09, "screened hybrid": 0.1, "r²SCAN+rVV10": -0.45, "rev-vdW-DF2": -0.72, "r²SCAN+rVV10 with spin–orbit coupling": -0.46}, "notes_on_the_results": {"caution": ["In HSE06 and the screened hybrid the perfect sheet's own level for trapped electrons is deeper than this one or within 0.2 eV of it, so in this step the defect holds them little better, if at all."]}}], "agreement_of_the_methods": "HSE06, r²SCAN+rVV10 and rev-vdW-DF2 agree on the sign of the formation energy from the elements, and span 0.67 eV, or 22% of the largest. HSE06, screened hybrid, r²SCAN+rVV10 and rev-vdW-DF2 agree on its charge at mid-gap. From the vacuum, the 4 functionals' (+2/+1) levels span 0.22 eV, or 11% of HSE06's gap. From the vacuum, the 4 functionals' (+1/0) levels span 0.32 eV, or 16% of HSE06's gap. From the vacuum, the 4 functionals' (0/-1) levels span 0.15 eV, or 8% of HSE06's gap. From the vacuum, the 4 functionals' (-1/-2) levels span 0.34 eV, or 17% of HSE06's gap.", "states": [{"charge": 2, "method": "HSE06", "net_spin_μB": 0, "structure": "One Fe lies on a site of Mo, with 6 Se at 2.45 Å and 6 Mo at 3.33 Å.", "largest_moments_μB": ["Fe 2.71", "Mo -0.31", "Mo -0.31", "Mo -0.31", "Mo -0.31", "Mo -0.30", "Mo -0.30"], "Bader_charges_e": ["Fe +0.75"], "one_electron_levels_in_the_gap_eV": {"HSE06": ["0.78 (×2): up, empty, 77% on Se, 15% on Fe, 8% on Mo", "0.92 (×2): up, empty, 62% on Mo, 34% on Se", "0.98: up, empty, 68% on Mo, 28% on Se", "1.51: down, empty, 53% on Fe, 34% on Mo, 14% on Se", "1.66: down, empty, 78% on Mo, 21% on Se", "1.75 (×2): down, empty, 55% on Fe, 23% on Mo, 22% on Se"], "r²SCAN+rVV10 with spin–orbit coupling": ["0.41: empty", "0.46: empty", "0.49: empty", "0.56: empty", "0.78 (×2): empty", "0.86 (×2): empty", "1.27: empty", "1.44: empty"]}, "charge_correction_eV": 2.85, "nearest_atoms": ["Fe 0.00 0.00 0.00", "Se 0.00 1.87 1.59", "Se 0.00 1.87 -1.59", "Se -1.62 -0.93 1.59", "Se 1.62 -0.93 1.59", "Se 1.62 -0.93 -1.59", "Se -1.61 -0.93 -1.59", "Mo -1.66 2.88 0.00", "Mo -3.32 0.00 0.00", "Mo 1.66 -2.88 0.00", "Mo 1.67 2.88 0.00", "Mo -1.66 -2.88 0.00", "Mo 3.33 0.00 0.00"], "next_states_found": [{"higher_by_eV": {"HSE06": 0.32}, "net_spin_μB": 2, "structure": "One Fe lies 0.20 Å sideways from a site of Mo, with 6 Se at 2.40 (×2) and 2.48 (×4) Å and 4 Mo at 3.16 (×2) and 3.32 (×2) Å. Its moments are opposed (a broken-symmetry state), so this isn't a true gap between multiplets."}]}, {"charge": 1, "method": "HSE06", "net_spin_μB": 1, "structure": "One Fe lies 0.05 Å sideways from a site of Mo, with 6 Se at 2.46 (×4) and 2.59 (×2) Å and 6 Mo at 3.30 (×4) and 3.38 (×2) Å.", "largest_moments_μB": ["Fe 3.12", "Mo -0.37", "Mo -0.37", "Mo -0.35", "Mo -0.35", "Mo -0.32", "Mo -0.32"], "Bader_charges_e": ["Fe +0.90"], "one_electron_levels_in_the_gap_eV": {"HSE06": ["0.18: up, filled, 81% on Se, 10% on Fe, 9% on Mo", "0.85: up, empty, 77% on Se, 15% on Fe, 8% on Mo", "1.05: up, empty, 62% on Mo, 34% on Se", "1.11: up, empty, 62% on Mo, 34% on Se", "1.21: up, empty, 68% on Mo, 29% on Se", "1.70: down, empty, 77% on Mo, 23% on Se", "1.91: down, empty, 61% on Mo, 24% on Fe, 15% on Se"], "r²SCAN+rVV10 with spin–orbit coupling": ["0.17: filled", "0.59: empty", "0.70: empty", "0.84: empty", "0.93: empty", "1.03: empty", "1.09: empty", "1.16: empty"]}, "charge_correction_eV": 0.71, "nearest_atoms": ["Fe 0.00 0.00 0.00", "Se 1.59 -0.95 1.61", "Se 1.59 -0.95 -1.61", "Se -0.02 1.86 1.61", "Se -0.02 1.86 -1.61", "Se -1.73 -1.00 1.64", "Se -1.73 -1.00 -1.64", "Mo 3.30 -0.03 0.00", "Mo 1.63 2.87 0.00", "Mo -1.69 2.84 0.00", "Mo 1.62 -2.89 0.00", "Mo -3.38 -0.05 0.00", "Mo -1.73 -2.90 0.00"], "next_states_found": [{"higher_by_eV": {"HSE06": 0.1}, "net_spin_μB": 1, "structure": "One Fe lies 0.10 Å sideways from a site of Mo, with 6 Se at 2.42 (×2) and 2.46 (×4) Å and 4 Mo at 3.25 (×2) and 3.31 (×2) Å. Its moments are opposed (a broken-symmetry state), so this isn't a true gap between multiplets."}, {"higher_by_eV": {"HSE06": 0.45}, "net_spin_μB": 3, "structure": "One Fe lies 0.18 Å sideways from a site of Mo, with 6 Se at 2.42 (×4) and 2.49 (×2) Å and 4 Mo at 3.16, 3.18, 3.37 and 3.41 Å."}]}, {"charge": 0, "method": "HSE06", "net_spin_μB": 2, "structure": "One Fe lies on a site of Mo, with 6 Se at 2.55 Å and 6 Mo at 3.33 Å.", "largest_moments_μB": ["Fe 3.51", "Mo -0.38", "Mo -0.38", "Mo -0.38", "Mo -0.38", "Mo -0.38", "Mo -0.38"], "Bader_charges_e": ["Fe +1.03"], "one_electron_levels_in_the_gap_eV": {"HSE06": ["0.29 (×2): up, filled, 81% on Se, 10% on Fe, 9% on Mo", "1.24 (×2): up, empty, 63% on Mo, 34% on Se", "1.42: up, empty, 68% on Mo, 28% on Se", "1.74: down, empty, 76% on Mo, 23% on Se"], "r²SCAN+rVV10 with spin–orbit coupling": ["0.35: filled", "0.38: filled", "0.83: empty", "1.05: empty", "1.10: empty", "1.15: empty", "1.37: empty", "1.43: empty"]}, "nearest_atoms": ["Fe 0.00 0.00 0.00", "Se 0.00 1.94 1.65", "Se 0.00 1.94 -1.65", "Se 1.68 -0.97 1.65", "Se 1.68 -0.97 -1.65", "Se -1.68 -0.97 1.65", "Se -1.68 -0.97 -1.65", "Mo 1.64 2.90 0.00", "Mo -1.64 2.90 0.00", "Mo 1.69 -2.87 0.00", "Mo 3.33 -0.03 0.00", "Mo -3.33 -0.03 0.00", "Mo -1.69 -2.87 0.00"], "next_states_found": [{"higher_by_eV": {"HSE06": 0.19}, "net_spin_μB": 2, "structure": "One Fe lies on a site of Mo, with 6 Se at 2.45 (×4) and 2.57 (×2) Å and 6 Mo at 3.29 (×2), 3.32 (×2) and 3.38 (×2) Å. Its moments are opposed (a broken-symmetry state), so this isn't a true gap between multiplets."}, {"higher_by_eV": {"HSE06": 0.35}, "net_spin_μB": 2, "structure": "One Fe lies 0.11 Å sideways from a site of Mo, with 6 Se at 2.43 Å and 6 Mo at 3.23 (×2), 3.36 (×2) and 3.40 (×2) Å."}]}, {"charge": -1, "method": "HSE06", "net_spin_μB": 3, "structure": "One Fe lies 0.07 Å sideways from a site of Mo, with 6 Se at 2.55 Å and 6 Mo at 3.29 (×2), 3.32 (×2) and 3.40 (×2) Å.", "largest_moments_μB": ["Fe 3.55", "Mo -0.41", "Mo -0.41", "Mo -0.36", "Mo -0.36", "Se 0.10", "Se 0.10"], "Bader_charges_e": ["Fe +1.05"], "one_electron_levels_in_the_gap_eV": {"HSE06": ["0.38: up, filled, 80% on Se, 10% on Fe, 9% on Mo", "0.48: up, filled, 81% on Se, 10% on Fe, 9% on Mo", "0.60: up, filled, 63% on Mo, 34% on Se", "1.44 (×2): up, empty, 64% on Mo, 32% on Se", "0.03: down, filled, 64% on Mo, 28% on Se, 8% on Fe", "0.11: down, filled, 66% on Mo, 27% on Se, 7% on Fe", "0.31: down, filled, 60% on Mo, 27% on Se, 13% on Fe", "1.88: down, empty, 75% on Mo, 24% on Se"], "r²SCAN+rVV10 with spin–orbit coupling": ["0.03: filled", "0.17: filled", "0.47: filled", "0.61: filled", "0.64: filled", "1.17 (×2): empty", "1.34: empty"]}, "charge_correction_eV": 0.74, "nearest_atoms": ["Fe 0.00 0.00 0.00", "Se 0.08 1.95 1.64", "Se 0.08 1.95 -1.64", "Se 1.73 -0.91 -1.64", "Se 1.73 -0.91 1.64", "Se -1.67 -0.96 1.66", "Se -1.67 -0.96 -1.66", "Mo -1.66 -2.85 0.00", "Mo -3.29 -0.01 0.00", "Mo -1.55 2.93 0.00", "Mo 1.76 -2.81 0.00", "Mo 3.40 0.08 0.00", "Mo 1.76 2.91 0.00"], "next_states_found": [{"higher_by_eV": {"HSE06": 0.18}, "net_spin_μB": 3, "structure": "One Fe lies 0.07 Å sideways from a site of Mo, with 6 Se at 2.42 (×2) and 2.51 (×4) Å and 6 Mo at 3.25 (×2) and 3.38 (×4) Å. Its moments are opposed (a broken-symmetry state), so this isn't a true gap between multiplets."}, {"higher_by_eV": {"HSE06": 0.34}, "net_spin_μB": 3, "structure": "One Fe lies on a site of Mo, with 6 Se at 2.43 Å and 6 Mo at 3.34 Å."}]}, {"charge": -2, "method": "HSE06", "net_spin_μB": 4, "structure": "One Fe lies 0.06 Å sideways from a site of Mo, with 6 Se at 2.54 Å and 6 Mo at 3.29 (×2) and 3.37 (×4) Å.", "largest_moments_μB": ["Fe 3.61", "Mo -0.38", "Mo -0.38", "Mo 0.16", "Mo 0.15", "Se 0.14", "Se 0.14"], "Bader_charges_e": ["Fe +1.08"], "one_electron_levels_in_the_gap_eV": {"HSE06": ["0.53: up, filled, 80% on Se, 11% on Fe, 9% on Mo", "0.64: up, filled, 81% on Se, 10% on Fe, 9% on Mo", "0.76 (×2): up, filled, 62% on Mo, 34% on Se", "1.57: up, empty, 63% on Mo, 33% on Se", "0.22: down, filled, 59% on Mo, 31% on Se, 11% on Fe", "0.38: down, filled, 63% on Mo, 27% on Se, 10% on Fe", "0.52: down, filled, 55% on Mo, 28% on Se, 17% on Fe"], "r²SCAN+rVV10 with spin–orbit coupling": ["0.17: filled", "0.31: filled", "0.38: filled", "0.69: filled", "0.74: filled", "0.78 (×2): filled", "1.20: empty"]}, "charge_correction_eV": 2.95, "nearest_atoms": ["Fe 0.00 0.00 0.00", "Se 1.68 -0.97 -1.63", "Se 1.68 -0.97 1.63", "Se -1.64 -1.03 -1.65", "Se -1.64 -1.03 1.65", "Se 0.07 1.94 1.65", "Se 0.07 1.94 -1.64", "Mo -3.29 -0.10 0.00", "Mo -1.55 2.90 0.00", "Mo 3.37 -0.01 0.00", "Mo 1.70 -2.92 0.00", "Mo -1.62 -2.95 0.00", "Mo 1.75 2.88 0.00"], "next_states_found": [{"higher_by_eV": {"HSE06": 0.23}, "net_spin_μB": 6, "structure": "One Fe lies 0.16 Å sideways from a site of Mo, with 6 Se at 2.47 (×2) and 2.58 (×4) Å and 4 Mo at 3.20 (×2) and 3.35 (×2) Å."}, {"higher_by_eV": {"HSE06": 0.59}, "net_spin_μB": 2, "structure": "One Fe lies 0.25 Å sideways from a site of Mo, with 6 Se at 2.40 (×2), 2.42 (×2) and 2.71 (×2) Å and 4 Mo at 3.14, 3.16, 3.34 and 3.40 Å. Its moments are opposed (a broken-symmetry state), so this isn't a true gap between multiplets."}]}], "run_times": ["r²SCAN+rVV10 single point in our DFT code (48 atoms): 16 s on 4 vCPUs (AMD EPYC).", "r²SCAN+rVV10 rough relaxations of the search, up to eight in turn, in our DFT code, 20 runs (48 atoms): 90 to 1,843 s each on 4 vCPUs (AMD EPYC, Intel Xeon).", "relaxations with a learned potential, and not DFT (48 atoms): 10 s on one shared H100.", "relaxations with the learned potential PET-MAD, and not DFT (48 atoms): 65 s on 16 vCPUs (Intel Xeon).", "r²SCAN+rVV10 single point in our DFT code, 7 runs (108 atoms): 47 to 177 s each on 16 vCPUs (AMD EPYC).", "r²SCAN+rVV10 relaxation in our DFT code, 19 runs (108 atoms): 129 to 746 s each on 16 vCPUs (AMD EPYC, AMD EPYC 9755, Intel Xeon).", "HSE06 single point in our DFT code (108 atoms): 18 s on one H200.", "HSE06 relaxation in our DFT code, 8 runs (108 atoms): 19 to 64 s each on one H200.", "HSE06 relaxation in our DFT code, 9 runs (108 atoms): 625 to 1,165 s each on 16 vCPUs (AMD EPYC).", "HSE06 relaxation in our DFT code, 4 runs (108 atoms): 18 to 36 s each on one H100.", "HSE06 search for a lower electronic state in our DFT code, 4 runs (108 atoms): 53 to 69 s each on one H200.", "r²SCAN+rVV10 search for a lower electronic state in our DFT code, 6 runs (108 atoms): 426 to 1,451 s each on 16 vCPUs (AMD EPYC).", "screened hybrid single point in our DFT code (108 atoms): 43 s on one H200.", "screened hybrid single point with a search for a lower electronic state in our DFT code, 3 runs (108 atoms): 139 to 168 s each on one H200.", "rev-vdW-DF2 single point in our DFT code (108 atoms): 30 s on 16 vCPUs (AMD EPYC).", "rev-vdW-DF2 relaxation with a search for a lower electronic state in our DFT code, 5 runs (108 atoms): 228 to 283 s each on 16 vCPUs (AMD EPYC).", "r²SCAN+rVV10 spin–orbit single point in our DFT code (108 atoms): 20 s on one H200.", "r²SCAN+rVV10 spin–orbit single point with a search for a lower electronic state in our DFT code, 5 runs (108 atoms): 50 to 67 s each on one H200.", "HSE06 search for a lower electronic state in our DFT code, 3 runs (108 atoms): 67 to 84 s each on one H100.", "screened hybrid single point with a search for a lower electronic state in our DFT code, 2 runs (108 atoms): 157 to 172 s each on one H100."]}